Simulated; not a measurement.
{"formula": "CoPd2Se4", "space_group": "Imma", "property": "relaxed structure and formation energy", "method": {"name": "r²SCAN", "program": "dft", "known_error": "On compounds other than oxides and halides in our tests, it missed measured formation enthalpies by 0.06 eV per atom and volumes by 1.6% on average. Its competing phases and elements may have used any of our builds. Put on one zero, their energies agreed within 0.13 meV per atom in nine of ten, but about one magnetic run in fifty ended in another state."}, "notes": ["A learned potential took the relaxation's first steps, and DFT finished it. No distortion of lower symmetry was looked for, except any that an order of spins or orbitals brings, so the crystal may be unstable against one.", "The hull is built from a list of measured and predicted phases of these elements, in the same method. Most of those were relaxed by a learned potential and then loosely by DFT, which in a few left the potential's cell as it was.", "In our tests the cohesive energies of 22 transition metals missed by 0.4 eV per atom on average, and a compound carries its elements' errors in proportion.", "The states at the Fermi level are averaged over about 0.1 eV.", "A label such as Pd1 counts that element's sites, in the structure's order."], "structure": {"cell": {"a": 7.151, "b": 7.417, "c": 10.291}, "sites": [["Co", "4c", 0.25, 0.25, 0.25], ["Pd", "4a", 0, 0, 0], ["Pd", "4e", 0, 0.25, 0.6304], ["Se", "8h", 0, 0.0351, 0.2445], ["Se", "8i", 0.2347, 0.25, 0.0193]], "relaxed_in": "r²SCAN", "before_relaxation": {"source": "a calculated one from the Alexandria database", "space_group": "Imma", "cell": {"a": 7.179, "b": 7.504, "c": 10.37}, "sites": [["Co", "4c", 0.25, 0.25, 0.25], ["Pd", "4a", 0, 0, 0], ["Pd", "4e", 0, 0.25, 0.6319], ["Se", "8h", 0, 0.0371, 0.2448], ["Se", "8i", 0.2343, 0.25, 0.0204]]}}, "values": {"formation_energy_eV_per_atom": -0.347, "energy_above_hull_meV_per_atom": 20, "cohesive_energy_eV_per_atom": 3.64, "band_gap_eV": 0.0, "states_at_fermi_level_per_eV_per_atom": 0.41, "unenhanced_sommerfeld_coefficient_mJ_per_K2_per_mol_of_atoms": 0.96, "density_g_per_cm3": 7.15, "volume_Å3_per_atom": 19.49, "magnetic_order": "none", "dimensions_of_bonding": 3, "is_polar": false, "nearest_neighbours_Å": {"Co–Se": 2.38, "Pd–Se": 2.44}, "neighbours": {"Co": "6 Se (2 at 2.38 and 4 at 2.40 Å) [CoSe₆ octahedron, angles 83 to 97°]", "Pd1": "6 Se (4 at 2.51 and 2 at 2.53 Å) [PdSe₆ octahedron, angles 81 to 99°]", "Pd2": "4 Se (2 at 2.44 and 2 at 2.48 Å) [PdSe₄ tetrahedron, angles 102 to 117°]", "Se1": "2 Co at 2.40 Å and 2 Pd at 2.48 and 2.53 Å", "Se2": "1 Co at 2.38 Å and 3 Pd (1 at 2.44 and 2 at 2.51 Å)"}, "shortest_distances_of_other_pairs_Å": {"Co–Co": 3.58, "Co–Pd": 3.64, "Pd–Pd": 3.71}, "lowest_mixture_of_other_formulas": [{"formula": "PdSe", "space_group": "P4_2/m", "share_of_atoms": 0.571, "formation_energy_eV_per_atom": -0.389, "structure_is_from": "the Materials Project"}, {"formula": "CoSe2", "space_group": "Pnnm", "share_of_atoms": 0.429, "formation_energy_eV_per_atom": -0.335, "structure_is_from": "the Materials Project"}], "energy_above_that_mixture_meV_per_atom": 20}, "notes_on_the_results": {"notes": ["Through its 6 Se, Co shares edges with 2 Co and 4 Pd, and corners with 6 Pd. Through its 6 Se, Pd1 shares edges with 4 Co and 2 Pd, and corners with 6 Pd (Pd–Se–Pd 115 to 118°). Through its 4 Se, Pd2 shares corners with 6 Co and 6 Pd (Pd–Se–Pd 115 to 118°).", "The formation energy is relative to ferromagnetic fcc Co (lower in r²SCAN than its usual form), fcc Pd (ferromagnetic in r²SCAN, unlike the real metal; the moments lower that metal by about 10 meV per Pd atom) and trigonal Se.", "Another structure of this formula, one built by analogy in space group C2/m, lies 76 meV per atom above the crystal.", "No lower state came from starting with parallel or opposed spins."]}, "run_times": {"relaxation_and_ground_state": ["The learned potential PET-OMat, first guess at the structure, which DFT may not use (14 atoms): 12 s on 4 vCPUs (AMD EPYC).", "r²SCAN single point, 3 runs (14 atoms): from 18 s (45 k-points, spin-polarised) to 27 s (192 k-points, light settings) on 4 vCPUs (Intel Xeon), summing to 69 s.", "r²SCAN single point, 16 runs: from 13 s (14 atoms, 192 k-points, spin-polarised, light settings) to 66 s (28 atoms, 72 k-points, spin-polarised, light settings) on 16 vCPUs, summing to 8.4 min.", "r²SCAN relaxation (14 atoms, 144 k-points, 5 steps): 17 s on 16 vCPUs (AMD EPYC).", "r²SCAN single point with band energies (14 atoms, 192 k-points, bands at 153 k-points): 22 s on 16 vCPUs (AMD EPYC).", "Together these used 2.5 vCPU-hours."]}}